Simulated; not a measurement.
{"formula": "Ba2Pd2Ga", "space_group": "Immm", "property": "optical response and colour of a metal", "method": {"name": "r²SCAN", "program": "dft", "known_error": "In our tests on 21 metals, its reflectance near 633 nm missed the measured one by 4 percentage points in the median, but by 19 to 28 in copper, TiN and AuAl₂, and in an earlier test by 38 in VN."}, "notes": ["The spectrum is that of independent particles, without local fields or spin–orbit coupling. The free electrons' damping isn't calculated, but taken as 0.1 eV. The transitions between bands are smeared by 0.1 eV, and their lifetimes, which would smooth peaks and dips, are left out.", "A reflectance is a flat surface's at normal incidence, and the colour is that of its mirror reflection in daylight. They and ε are means over polarisations. The film is free-standing and has that mean ε, and the sunlight is AM1.5G. The sphere is far smaller than the wavelength, and a value for a range is a mean over photon energy. The dip is the lowest clear local minimum from 390 to 750 nm, and its place is only rough.", "The lowest plasmon is taken as the first energy at which ε₁ rises through zero with an ε₂ under 2, or under 5 if that zero is sharp. The strongest peak of energy loss can lie far higher."], "caution": "The crystal's structure or ground state is in some doubt; see the notes after the results.", "structure": {"cell": {"a": 4.416, "b": 5.97, "c": 10.209}, "sites": [["Ba", "4i", 0, 0, 0.3118], ["Pd", "4g", 0, 0.2335, 0], ["Ga", "2b", 0, 0.5, 0.5]], "relaxed_in": "r²SCAN", "starting_structure": "a calculated one from the Alexandria database"}, "values": {"unscreened_plasma_energy_of_free_electrons_eV": 3.31, "least_unscreened_plasma_energy_over_polarisations_eV": 1.75, "polarisation_of_plasmon_and_onset": "along a", "lowest_plasmon_eV": 7.71, "interband_onset_eV": null, "reflectance_percent": {"450 nm": 41, "550 nm": 50, "633 nm": 54, "650 nm": 54}, "permittivity_at_633_nm": {"ε1": -1.5, "ε2": 13}, "dip_in_reflectance": {"wavelength_nm": 430, "reflectance_percent": 39}, "interband_ε2": {"0.5 eV": 59, "0.75 eV": 43, "1 eV": 30, "1.25 eV": 21, "1.5 eV": 16, "2 eV": 13, "3 eV": 8.3, "5 eV": 4.7}, "plasmonic_quality_−ε1/ε2_at_633_nm": 0.12, "colour_CIELAB": {"L*": 76, "a*": 0, "b*": 10, "C*": 10}, "sunlight_absorbed_by_an_opaque_piece_percent": 44, "daylight_through_a_10_nm_film_percent": 38, "width_of_hyperbolic_range_eV": 0.0, "absorption_of_a_small_sphere_in_water_um2_per_um3": {"400 to 700 nm": 24, "700 to 1350 nm": 6.3}, "mean_interband_ε2_from_800_to_2500_nm": 32}, "ground_state": {"method": "r²SCAN", "program": "dft", "energy_above_hull_meV_per_atom": 49, "magnetic_order": "none"}, "notes_on_the_results": {"notes": ["The free electrons' plasma energy is 3.31 eV (4.5 along a, 3.1 along b and 1.8 along c). The plasmon is given for light polarised along a, where the crystal conducts best. That polarisation's ε₁ first rises through zero at 7.28 eV, but with an ε₂ of 2.0 that is too damped to count as a plasmon. With such a loss a zero counts only if its width is under a fifth of its energy, and this one's width is 5.50 eV. The lowest zero that is sharp, or has little loss, is the plasmon at 7.71 eV. By axis, the lowest plasmons are: 7.71 eV (a zero at 7.28 eV is too damped) along a, none under 8 eV (a zero at 5.65 eV is too damped) along b and 6.48 eV (a zero at 0.23 eV is too damped) along c.", "Up to 8 eV, the mean ε₂ of the transitions between bands has a local peak of 3.0 at 7.4 eV. For light polarised along a, the ε₂ of the transitions between bands is already over 1 at 0.3 eV, the lowest energy that is looked at, so no onset is given. A clear window, in which it stays under 1 just above the plasmon, is looked for only where the plasmon lies under 5 eV.", "At 633 nm, by axis, ε is −7.6 + 11i along a, −5.4 + 11i along b and 8.6 + 15i along c. Depending on the polarisation, it reflects 62% along a, 56% along b and 44% along c, a contrast of 18 points.", "The absorption of a small sphere of it in water has no strong, clear peak between 0.5 and 5 eV, but rises to 92 μm² per μm³ by 5 eV. The sphere's plasmon needs ε₁ near −3.5 and a small ε₂.", "From 0.3 eV, the lowest energy that is looked at, to 3.78 eV, ε₁ is negative for one polarisation and positive for another, and that is the widest of several such stretches. But to count as hyperbolic it has to be larger in size than ε₂ in both, and no such range is 0.05 eV wide. Within that stretch it comes nearest at 1.75 eV, where ε is −10 + 11i along a, −8.7 + 14i along b and 8.8 + 9.3i along c.", "The remaining notes are on the crystal's structure and ground state.", "Another structure of this formula, one built by analogy with a form of Ca₂Pd₂Ga, in space group C2/c, lies 25 meV per atom below the crystal."]}, "run_times": {"this_property": ["r²SCAN single point with independent-particle optics (5 atoms, 480 k-points, 240-point k-mesh for the optics, 93 bands, k·p interpolation between the k-points): 59 s on 4 vCPUs (Intel Xeon)."]}}